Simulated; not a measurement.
{"material": "amorphous SiO₂/largely crystalline HfO₂ with an oxide layer of 75% Dy and 25% B", "family": "dipole layers between amorphous silica and largely crystalline hafnia", "design": {"dopant": "Dy", "codopant": "B", "share": 25}, "added_cations_1e14_per_cm2": {"B": 1.81, "Dy": 5.44}, "method": "Learned potentials made this structure. NEP89 quenched the two films, and PET-MAD relaxed them, and then, with every mass set to 25 u, melted the middle of the stack at 5000 K, held it at 3200 K for 4.5 ps, cooled it to 1400 K in 9 ps and then to 100 K, and relaxed it. r²SCAN in our DFT code at 500 eV (PAW, Γ point, dipole correction) then relaxed it for up to 12 steps, towards 0.12 eV/Å. Atoms tagged 0 stayed where the potentials put them, and those tagged 2 moved as one body. The undoped stacks' and crystalline oxides' values were calculated beforehand in our DFT code, with the same PAW files. A threshold shift is the vacuum step of a blank, which is the same stack with a layer of HfO₂, less this stack's. The learned potential is poor for open 4f shells, so it melted Y in place of Dy, and only the DFT relaxation tells the two apart. There Dy is trivalent, with its 4f electrons held in the core, so their levels are left out of the gap.", "check_against_measurements": "This method missed its check: for six elements, differences between mean shifts were 0.32 V off, where 0.25 was allowed and predicting no change gives 0.44. That supports a large change's direction, and not its size. The other quantities are unchecked. No measured shift was compared for B. Measured with Dy alone, in other stacks: about −0.25 V from a 1 nm cap, of which an unknown share reached the interface (Van Elshocht et al., Journal of Vacuum Science and Technology B 27, 209, 2009).", "limits": "There is no silicon channel, gate metal or fixed charge, and the layer was put at the interface by hand. The potentials have no explicit long-range electrostatics. PET-MAD's energies favour large dipoles more than r²SCAN's do, so it probably exaggerates differences between layers. The slab's free faces can set its gap. The melt's height is fixed by an assumed volume for each oxide, which the added thickness mostly repeats.", "note": "This is one small glass. Its step scatters from glass to glass by 0.6 to 1.2 V, depending on the layer, so only the mean of many is a prediction. A state's shares are as our DFT code divides it among the atoms, and another division would give other shares.", "caution": "Some of these results are doubtful; see the notes after them.", "zero_of_the_shifts": "The blank only adds HfO₂ to HfO₂, which should shift nothing, yet its vacuum step lies 0.26 ± 0.05 V from that of the stack with no layer, for an unknown cause. So the zero of these shifts is unsure by about that much, and those from the blank were mostly more negative than the measured ones. This layer's mean shift is negative from the blank and positive from the stack with no layer, so the calculation doesn't show which way it moves a threshold.", "threshold_shift_of_all_cells_V": {"mean": -0.259, "standard_error": 0.069, "cells": 128, "mean_from_the_stack_with_no_layer": 0.006}, "r2SCAN": {"vacuum_step_hafnia_less_silica_eV": -2.303, "slab_gap_eV": 0.546, "highest_filled_state_shares": {"Si": 0.05, "O": 0.95, "Hf": 0.0, "Dy": 0.0, "B": 0.0}, "lowest_empty_state_shares": {"Si": 0.0, "O": 0.4, "Hf": 0.55, "Dy": 0.04, "B": 0.0}, "threshold_shift_V": 0.93, "largest_force_left_eV_per_angstrom": 0.127, "dopants": {"B": {"effective_coordination_number": 3.46, "oxygen_bond_angstrom": 1.423, "share_of_its_oxygens_on_Si": 0.29, "share_of_its_oxygens_on_Hf": 0.71}, "Dy": {"effective_coordination_number": 5.05, "oxygen_bond_angstrom": 2.228, "share_of_its_oxygens_on_Si": 0.43, "share_of_its_oxygens_on_Hf": 0.7}}, "Si_O_Si_bridges": 39, "oxygens_on_one_Si": 18, "O_O_bonds": 0}, "structure_from_the_learned_potentials": {"cell_angstrom": [10.5, 10.5, 29.0], "elements": "Si Si Si O Si O Si O O O O Si Si Si Si O O Si O Si Si O O Si O Si O O Si O O Si O Si O Si Si O Si Si Si O O O O O O O O Si O O O O Si O O O O O O O O O O O O O O O O O O Hf Hf O O O O O O O O O Hf O O O O O O O O Hf O O O Hf O Hf O O Hf O Hf Hf Hf O O O Hf O O Hf Hf O O Hf O O Hf Hf O O O Hf Hf O O Hf Hf O Hf O O O O Hf Hf O O Hf O O O Dy Dy Dy O B O O O Dy Dy O B O O O Dy O O O", "tags": "10111100011101110101110110100110100001000111000001010100100100000101011121111211211122212221211122121122112222222211222211212111121121211212122111111111111111111111", "positions_angstrom": [[3.8, 9.358, 15.487], [4.583, 10.281, 6.138], [6.009, 7.686, 11.209], [1.468, 9.617, 12.413], [5.086, 9.948, 13.004], [8.316, 3.626, 10.123], [7.96, 3.932, 8.524], [3.571, 0.845, 5.38], [2.392, 4.998, 7.642], [2.143, 3.239, 16.305], [6.027, 7.13, 9.676], [3.524, 3.716, 12.919], [2.43, 1.911, 5.897], [4.999, 3.031, 10.445], [3.932, 5.827, 10.995], [2.968, 0.578, 9.78], [4.439, 0.126, 7.741], [8.945, 1.311, 13.772], [9.932, 1.533, 7.396], [8.136, 5.792, 12.171], [7.961, 2.171, 10.81], [4.363, 8.841, 14.015], [4.771, 2.489, 8.919], [0.57, 8.279, 12.58], [4.495, 7.21, 11.631], [3.667, 1.329, 8.543], [3.05, 6.51, 9.814], [2.744, 3.464, 5.469], [8.448, 7.494, 6.695], [6.067, 0.361, 13.829], [3.867, 2.776, 11.62], [3.612, 7.319, 6.425], [0.649, 5.147, 11.53], [7.721, 10.218, 5.957], [0.664, 5.128, 5.776], [2.115, 6.365, 8.474], [6.062, 6.389, 8.164], [8.514, 1.78, 12.279], [2.249, 4.91, 6.017], [8.604, 1.15, 8.25], [9.87, 1.815, 5.793], [4.943, 4.693, 10.4], [1.274, 7.126, 13.469], [8.891, 6.078, 10.74], [9.361, 3.34, 5.455], [0.924, 1.578, 5.328], [7.606, 2.42, 8.065], [9.434, 7.773, 7.973], [8.337, 8.736, 5.655], [0.002, 6.247, 10.533], [4.711, 6.505, 7.304], [3.284, 5.218, 12.349], [7.852, 10.403, 7.569], [3.82, 0.176, 12.305], [9.651, 4.77, 6.199], [9.295, 4.494, 7.772], [0.636, 6.158, 9.067], [6.132, 10.405, 5.611], [3.072, 6.178, 5.369], [7.106, 7.066, 12.196], [4.128, 8.732, 5.839], [7.008, 7.414, 7.389], [8.808, 6.131, 5.865], [6.715, 4.896, 8.153], [2.352, 7.602, 7.435], [0.498, 7.756, 11.036], [8.712, 0.802, 5.213], [5.163, 9.342, 16.426], [2.51, 1.845, 7.524], [8.662, 1.017, 9.873], [5.786, 9.256, 11.612], [7.163, 4.526, 12.604], [8.68, 1.716, 23.713], [3.382, 6.925, 19.64], [8.756, 10.344, 19.486], [3.338, 0.492, 15.099], [4.687, 3.541, 14.051], [8.649, 3.467, 21.759], [7.388, 6.85, 17.957], [4.464, 1.879, 20.158], [0.995, 8.702, 23.787], [7.458, 8.635, 19.884], [10.048, 7.173, 17.73], [0.007, 1.449, 13.94], [4.804, 5.205, 22.243], [8.683, 8.709, 23.723], [8.647, 10.456, 21.767], [9.029, 4.62, 17.598], [5.924, 3.458, 21.947], [3.434, 1.709, 23.725], [8.652, 6.967, 21.757], [6.852, 3.897, 19.051], [0.679, 6.961, 21.958], [3.054, 3.544, 19.743], [2.942, 0.556, 17.742], [9.618, 5.266, 20.111], [3.435, 8.7, 23.713], [7.393, 6.958, 23.339], [7.783, 1.609, 19.082], [10.059, 5.213, 22.244], [4.234, 3.384, 18.088], [2.134, 5.276, 19.054], [7.388, 3.462, 23.339], [3.4, 6.938, 21.765], [8.856, 7.102, 19.521], [6.066, 8.675, 18.421], [10.06, 8.708, 22.256], [3.394, 10.462, 21.768], [3.395, 3.449, 21.759], [3.433, 5.196, 23.719], [10.06, 1.71, 22.251], [0.993, 1.711, 23.781], [0.99, 5.21, 23.777], [7.391, 10.46, 23.347], [6.683, 3.73, 14.322], [2.307, 8.679, 19.244], [0.672, 3.46, 21.961], [2.144, 10.456, 23.357], [6.244, 8.706, 23.771], [0.673, 10.458, 21.973], [8.866, 3.479, 19.378], [0.702, 5.253, 13.52], [6.238, 5.209, 23.768], [4.642, 8.64, 20.122], [8.68, 5.217, 23.71], [8.807, 6.233, 16.322], [5.895, 2.075, 18.7], [2.472, 8.691, 16.083], [9.933, 1.657, 20.222], [2.143, 6.952, 23.35], [3.452, 10.455, 19.594], [8.6, 10.283, 14.431], [4.803, 1.71, 22.249], [1.876, 1.734, 19.719], [6.241, 1.715, 23.772], [5.368, 0.074, 18.773], [9.992, 8.682, 20.023], [4.811, 8.704, 22.246], [3.534, 1.965, 16.543], [5.919, 10.459, 21.963], [0.16, 2.833, 18.444], [2.144, 3.456, 23.348], [5.925, 6.954, 21.948], [4.471, 5.171, 20.125], [7.961, 2.208, 14.757], [6.853, 0.231, 15.86], [2.005, 1.048, 13.399], [5.81, 5.244, 17.782], [2.049, 3.373, 13.484], [8.957, 8.922, 14.285], [0.044, 5.452, 15.493], [5.708, 1.987, 16.634], [9.601, 8.646, 13.117], [3.028, 9.316, 10.844], [0.967, 8.998, 17.638], [7.757, 9.807, 17.69], [0.502, 1.616, 19.172], [8.65, 8.031, 15.245], [6.331, 2.265, 10.953], [4.673, 7.054, 18.112], [0.802, 4.57, 17.349], [9.238, 5.689, 13.347], [6.954, 5.103, 15.703], [0.094, 0.344, 18.458]]}, "structure_after_r2SCAN": {"cell_angstrom": [10.5, 10.5, 29.0], "elements": "Si Si Si O Si O Si O O O O Si Si Si Si O O Si O Si Si O O Si O Si O O Si O O Si O Si O Si Si O Si Si Si O O O O O O O O Si O O O O Si O O O O O O O O O O O O O O O O O O Hf Hf O O O O O O O O O Hf O O O O O O O O Hf O O O Hf O Hf O O Hf O Hf Hf Hf O O O Hf O O Hf Hf O O Hf O O Hf Hf O O O Hf Hf O O Hf Hf O Hf O O O O Hf Hf O O Hf O O O Dy Dy Dy O B O O O Dy Dy O B O O O Dy O O O", "tags": "10111100011101110101110110100110100001000111000001010100100100000101011121111211211122212221211122121122112222222211222211212111121121211212122111111111111111111111", "positions_angstrom": [[4.143, 9.85, 15.212], [4.583, 10.281, 6.138], [6.204, 7.693, 11.199], [1.791, 9.669, 12.202], [5.495, 10.085, 12.725], [8.366, 3.702, 10.098], [7.96, 3.932, 8.524], [3.571, 0.845, 5.38], [2.392, 4.998, 7.642], [2.544, 3.917, 16.363], [6.104, 7.055, 9.699], [3.738, 3.925, 12.944], [2.43, 1.911, 5.897], [5.065, 3.065, 10.422], [4.076, 5.978, 10.928], [2.898, 0.671, 9.786], [4.439, 0.126, 7.741], [9.41, 1.544, 13.567], [9.932, 1.533, 7.396], [8.256, 5.788, 12.285], [8.041, 2.249, 10.77], [4.721, 9.133, 13.839], [4.771, 2.489, 8.919], [0.829, 8.385, 12.414], [4.588, 7.433, 11.516], [3.667, 1.329, 8.543], [3.104, 6.589, 9.783], [2.744, 3.464, 5.469], [8.448, 7.494, 6.695], [6.383, 0.644, 13.513], [3.972, 2.85, 11.699], [3.612, 7.319, 6.425], [0.695, 5.233, 11.532], [7.721, 10.218, 5.957], [0.664, 5.128, 5.776], [2.115, 6.365, 8.474], [6.062, 6.389, 8.164], [8.75, 1.969, 12.171], [2.249, 4.91, 6.017], [8.604, 1.15, 8.25], [9.87, 1.815, 5.793], [4.978, 4.728, 10.377], [1.529, 7.252, 13.319], [8.965, 6.181, 10.862], [9.361, 3.34, 5.455], [0.924, 1.578, 5.328], [7.606, 2.42, 8.065], [9.434, 7.773, 7.973], [8.337, 8.736, 5.655], [0.042, 6.323, 10.502], [4.711, 6.505, 7.304], [3.477, 5.395, 12.328], [7.852, 10.403, 7.569], [4.244, 0.091, 11.834], [9.651, 4.77, 6.199], [9.295, 4.494, 7.772], [0.668, 6.08, 9.067], [6.132, 10.405, 5.611], [3.072, 6.178, 5.369], [7.055, 6.889, 12.292], [4.128, 8.732, 5.839], [7.008, 7.414, 7.389], [8.808, 6.131, 5.865], [6.715, 4.896, 8.153], [2.352, 7.602, 7.435], [0.678, 7.813, 10.898], [8.712, 0.802, 5.213], [5.51, 9.816, 16.152], [2.51, 1.845, 7.524], [8.679, 1.046, 9.866], [6.374, 9.249, 11.568], [7.441, 4.416, 12.64], [9.136, 2.187, 23.265], [3.796, 7.427, 19.224], [9.18, 10.791, 19.056], [3.664, 0.929, 14.67], [4.873, 3.735, 14.093], [9.106, 3.938, 21.311], [7.775, 7.291, 17.619], [4.916, 2.36, 19.704], [1.451, 9.173, 23.339], [7.902, 9.095, 19.529], [10.454, 7.498, 17.331], [0.477, 1.613, 13.531], [5.26, 5.675, 21.795], [9.139, 9.179, 23.275], [9.103, 10.926, 21.319], [9.248, 5.039, 17.297], [6.38, 3.928, 21.499], [3.89, 2.18, 23.277], [9.109, 7.437, 21.309], [7.214, 4.241, 18.831], [1.136, 7.432, 21.51], [3.529, 3.981, 19.248], [3.67, 1.247, 17.312], [10.122, 5.71, 19.651], [3.892, 9.17, 23.265], [7.85, 7.428, 22.891], [8.238, 2.03, 18.498], [10.516, 5.683, 21.796], [4.786, 3.875, 17.605], [2.579, 5.775, 18.828], [7.844, 3.933, 22.891], [3.857, 7.409, 21.317], [9.284, 7.532, 19.071], [6.512, 9.075, 18.059], [10.516, 9.178, 21.808], [3.85, 10.932, 21.32], [3.851, 3.92, 21.311], [3.89, 5.666, 23.271], [10.516, 2.181, 21.803], [1.449, 2.181, 23.333], [1.446, 5.681, 23.329], [7.847, 10.93, 22.899], [6.964, 3.725, 14.428], [2.757, 9.198, 18.787], [1.128, 3.931, 21.513], [2.601, 10.926, 22.908], [6.7, 9.176, 23.323], [1.129, 10.928, 21.525], [9.211, 3.87, 19.033], [0.981, 5.377, 13.463], [6.695, 5.679, 23.32], [5.084, 9.105, 19.7], [9.136, 5.687, 23.262], [9.07, 6.459, 15.833], [6.318, 2.487, 18.2], [2.81, 9.215, 15.829], [10.34, 2.075, 19.799], [2.599, 7.423, 22.902], [3.913, 10.95, 19.114], [9.004, 10.536, 14.176], [5.259, 2.18, 21.801], [2.29, 2.223, 19.254], [6.697, 2.186, 23.324], [5.922, 0.512, 18.426], [10.452, 9.128, 19.526], [5.268, 9.174, 21.798], [3.9, 2.653, 15.985], [6.375, 10.93, 21.514], [0.48, 3.291, 18.04], [2.6, 3.927, 22.9], [6.382, 7.425, 21.5], [4.971, 5.66, 19.664], [8.527, 2.427, 14.653], [7.269, 0.521, 15.529], [2.458, 1.206, 12.8], [6.22, 5.686, 17.588], [2.302, 3.572, 13.562], [9.205, 9.159, 14.042], [0.412, 5.762, 15.34], [6.204, 2.454, 16.081], [9.869, 8.779, 12.925], [3.131, 9.239, 10.547], [1.234, 9.375, 17.3], [8.268, 10.14, 17.298], [0.908, 2.089, 18.716], [8.732, 8.338, 14.987], [6.404, 2.33, 10.926], [5.072, 7.525, 17.705], [1.047, 5.216, 17.31], [9.353, 5.861, 13.504], [7.242, 5.325, 15.499], [0.546, 0.816, 18.015]]}, "notes_on_the_results": {"known_limit": "Where our DFT code holds a lanthanide's 4f shell in the core, it uses pslibrary's PAW files with an added f projector. That projector was set by agreement with VASP, so a repeat in VASP isn't wholly independent. "}, "run_times": ["melt and quench of 2 cells with the learned potential PET-MAD, 64 runs (164 atoms): 3,274 to 5,510 s each on 4 vCPUs (AMD EPYC).", "r²SCAN relaxation in our DFT code, 128 runs (164 atoms): 138 to 979 s each on 16 vCPUs (AMD EPYC, Intel Xeon).", "HSE06 single point in our DFT code, 4 runs (164 atoms): 504 to 807 s each on 16 vCPUs (AMD EPYC)."]}